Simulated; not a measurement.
{"series": "CNC(CH3)(O)NC*, on the clean faces of conductors", "what_changes": "the face", "about": "These values are gathered from the members' own records, and the series may have further members that aren't given here. A pair of members is compared in the methods that have both. The methods disagree on it if two put it in opposite orders, each by more than any stated margin, and it's otherwise too close to tell if one is within that margin. Signs are counted likewise. A percentage is null where the mean size is within the margin. Agreement between methods doesn't show that they're right.", "quantities": [{"quantity": "the energy of 4 CH4(g) + 2 NH3(g) + H2O(g) → CNC(CH3)(O)NC* + 10.5 H2(g), in eV", "methods_and_checks": ["Plane-wave PAW DFT. rev-vdW-DF2 made the structures and vibrations, from starts that learned potentials proposed, and r²SCAN+rVV10, optB88-vdW and RPBE are single points on those structures. optB88-vdW is close kin to rev-vdW-DF2, so their agreement shows little, and RPBE has no dispersion, so it binds large fragments too weakly. A star marks what is adsorbed. Each fragment is alone in its cell on a clean face, where a film that grows is crowded and rough. Energies are electronic, with no zero-point energy unless they say so. Against 9 binding energies of H, O and small molecules on Ru, Rh and Ir, derived from measurements, the mean absolute error was 0.33 eV (29% of the mean size) in rev-vdW-DF2, 0.49 (43%) in r²SCAN+rVV10, 0.33 (29%) in optB88-vdW and 0.29 (25%) in RPBE. In rev-vdW-DF2, all of them were too strong. RPBE's error is mostly that of NH₃ and two alkanes, which it binds too weakly or not at all. In rev-vdW-DF2, 7 differences between them of over 0.2 eV (0.61 on average) were 25% off, and 100% had the right sign. So rev-vdW-DF2 missed our pass mark (0.2 eV and 25%, with differences under 50% off and 85% right in sign). Trends between faces are barely tested. No measured case had a halogen, a precursor or a large ligand, or was on Mo or a compound."], "members": [{"member": "Ni(111)", "rev-vdW-DF2": 6.29, "r²SCAN+rVV10": 7.06, "optB88-vdW": 6.15, "RPBE": 8.47}, {"member": "Rh(111)", "rev-vdW-DF2": 6.28, "r²SCAN+rVV10": 6.92, "optB88-vdW": 6.18, "RPBE": 8.43}], "agreement": {"margin": 0.05, "all methods but RPBE": {"on_each_member's_sign": {"agree": 2, "disagree": 0}, "on_each_pair's_order": {"agree": 0, "disagree": 0, "too_close_to_tell": 1}}, "all methods": {"on_each_member's_sign": {"agree": 2, "disagree": 0}, "on_each_pair's_order": {"agree": 0, "disagree": 0, "too_close_to_tell": 1}}, "r²SCAN+rVV10 against rev-vdW-DF2": {"on_each_member's_sign": {"agree": 2, "disagree": 0}, "on_each_pair's_order": {"agree": 0, "disagree": 0, "too_close_to_tell": 1}, "mean_difference": 0.705, "mean_absolute_difference_as_percent_of_the_mean_size": 11.2, "mean_absolute_difference_in_changes_between_members_as_percent_of_their_mean_size": null}, "optB88-vdW against rev-vdW-DF2": {"on_each_member's_sign": {"agree": 2, "disagree": 0}, "on_each_pair's_order": {"agree": 0, "disagree": 0, "too_close_to_tell": 1}, "mean_difference": -0.12, "mean_absolute_difference_as_percent_of_the_mean_size": 1.9, "mean_absolute_difference_in_changes_between_members_as_percent_of_their_mean_size": null}, "RPBE against rev-vdW-DF2": {"on_each_member's_sign": {"agree": 2, "disagree": 0}, "on_each_pair's_order": {"agree": 0, "disagree": 0, "too_close_to_tell": 1}, "mean_difference": 2.17, "mean_absolute_difference_as_percent_of_the_mean_size": 34.4, "mean_absolute_difference_in_changes_between_members_as_percent_of_their_mean_size": null}}}]}